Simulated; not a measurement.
{"material": "amorphous Al₆₂Ca₃₈ oxide", "family": "silicate glasses and oxynitrides", "design": {"base": "Al", "second": "Ca", "second_percent": 38, "third": null, "third_percent": 0, "fourth": null, "fourth_percent": 0, "nitrogen": 0}, "nominal_atomic_percent": {"Al": 26.84, "Ca": 16.45, "O": 56.71}, "method": "One cell of this glass, which learned potentials quenched from the melt and DFT then relaxed. One cell's values scatter about the glass's. Springs kept the hot anions from pairing. So fast a quench leaves more disorder than a real glass has, and the composition may really crystallise or unmix. VASP then calculated the cells in r²SCAN+rVV10 at one k-point, without spin. A cell counts as relaxed if no force is over 0.15 eV/Å. A learned potential proposes how the ions follow a strain or a field, and directions in which it slides are pinned. That can leave one cell's modulus a fifth too high. The moduli are Voigt's averages, an upper bound. Neighbours are counted within 1.32 times the cation's usual distance to its three nearest anions, and their means are over the cations. The mean bond length averages each kind of bond's median. The formation energy is from the elements' crystals and molecules, whose runs had their own cutoff and k-meshes, with no correction. The electrons' responses are plain r²SCAN's. The spectrum is of independent electrons on a finer mesh, with the empty bands raised by HSE06's shift. Tauc's line is fitted where α is 30,000 to 200,000 per cm, and no gap is given where it ends well below the cells' lowest transitions. The index is at 633 nm, from ε∞ in a finite field, with that spectrum's dispersion.", "check_against_measurements": {"summary": "Against measurements on dense films and bulk glasses of oxides and oxynitrides, this method's mean error, and its root-mean-square error in a change, were: density 1% low and 5% (45 cases); Young's modulus 18% low and 21% (29 cases); index 1% high and 3% (34 cases); dielectric constant κ 3% low and 37% (76 cases); Tauc gap 13% low and 23% (31 cases, and 1 with no value). Over amorphous materials of all sorts, they were 1% high and 2% for 50 bond lengths, and 1% high and 13% for 53 coordination numbers. No formation energy or thermal conductivity was compared.", "properties": {"density": {"bar": "met", "least_change_taken_as_resolved": "12%"}, "Young's modulus": {"bar": "missed, with an error in a change of 21% (23% among films), against a bar of 11% and 64% for predicting no change", "least_change_taken_as_resolved": "26%"}, "refractive index": {"bar": "missed, with an error in a change of 4.1% among films, against a bar of 3.5% and 19% for predicting no change", "least_change_taken_as_resolved": "7%"}, "dielectric constant κ": {"bar": "missed, with an error in a change of 37% (45% among films), against a bar of 15% and 90% for predicting no change", "least_change_taken_as_resolved": "57%"}, "Tauc gap": {"bar": "missed, with an error in a change of 23%, against a bar of 9% and 39% for predicting no change", "least_change_taken_as_resolved": "26%"}, "mean bond length": {"bar": "missed, with an error in a change of 2.7% among films, against a bar of 2% and 22% for predicting no change", "least_change_taken_as_resolved": "4%"}, "mean coordination number": {"bar": "missed, with an error in a change of 13% (15% among films), against a bar of 10% and 69% for predicting no change", "least_change_taken_as_resolved": "17%"}}}, "atoms_in_the_cell": {"Al": 26, "Ca": 16, "O": 55}, "density_g_per_cm3": 2.984, "youngs_modulus_gpa": 102.46, "mean_coordination": 4.952, "mean_bond_length_angstrom": 2.075, "formation_energy_ev_per_atom": -3.275, "static_dielectric_constant": 10.123, "refractive_index": 1.696, "tauc_gap_ev": 5.54, "bulk_modulus_gpa": 81.555, "shear_modulus_gpa": 39.694, "electronic_dielectric_constant": 2.823, "hse06_gap_between_levels_at_gamma_ev": 5.124, "failures": [], "structure_from_the_learned_potential": {"cubic_cell_side_angstrom": 10.748, "positions_angstrom": {"Al": [[2.488, 6.703, 6.931], [5.723, 4.083, 5.858], [2.78, 9.946, 7.532], [9.035, 8.109, 4.261], [5.514, 6.784, 6.093], [1.939, 0.118, 0.926], [4.667, 0.586, 1.836], [8.574, 5.76, 6.189], [8.84, 2.949, 1.491], [0.718, 4.68, 5.761], [8.474, 0.228, 9.002], [7.869, 1.793, 6.734], [7.09, 1.643, 0.467], [2.03, 1.533, 6.599], [6.046, 9.438, 3.705], [5.048, 0.956, 6.082], [4.506, 5.416, 8.798], [2.456, 3.663, 8.498], [6.572, 6.589, 0.042], [1.868, 5.547, 2.522], [1.261, 3.29, 0.616], [10.638, 9.096, 10.43], [9.521, 6.909, 1.458], [3.653, 7.716, 4.161], [5.182, 8.424, 8.767], [2.538, 0.225, 3.937]], "Ca": [[4.438, 1.208, 9.47], [0.362, 1.532, 9.024], [4.759, 4.229, 0.824], [0.235, 5.812, 8.796], [10.734, 8.774, 6.865], [6.949, 2.192, 3.815], [3.988, 8.204, 0.738], [7.799, 9.673, 1.148], [7.369, 9.708, 6.143], [10.229, 0.551, 4.002], [7.641, 3.989, 8.731], [9.969, 4.733, 3.322], [6.71, 5.761, 3.214], [8.234, 7.66, 8.614], [1.039, 8.559, 2.644], [3.27, 3.213, 4.146]], "O": [[3.44, 0.257, 6.245], [2.678, 1.903, 8.257], [3.812, 1.213, 3.203], [8.488, 1.126, 5.26], [5.179, 5.267, 7.128], [3.988, 3.796, 9.508], [6.456, 8.256, 10.079], [9.736, 4.643, 5.464], [7.067, 0.35, 10.092], [6.392, 0.838, 7.228], [6.096, 5.293, 9.724], [1.337, 0.072, 2.58], [1.043, 3.834, 9.666], [7.779, 9.208, 3.712], [0.848, 6.24, 6.54], [5.475, 1.961, 1.046], [3.656, 10.668, 0.616], [8.838, 1.791, 8.214], [5.508, 6.423, 1.404], [7.958, 3.062, 10.737], [8.655, 9.71, 7.842], [2.905, 6.954, 2.736], [2.505, 4.193, 1.579], [1.167, 0.074, 7.395], [5.8, 0.071, 4.742], [4.155, 9.853, 8.65], [2.721, 5.425, 8.119], [2.914, 9.262, 4.021], [8.904, 6.762, 3.124], [4.593, 2.642, 5.96], [10.447, 7.91, 9.182], [1.573, 1.627, 0.217], [9.804, 8.608, 1.206], [0.387, 6.206, 1.787], [10.523, 3.286, 1.578], [1.576, 1.409, 4.866], [2.227, 8.356, 7.283], [4.191, 7.115, 9.395], [6.906, 5.807, 5.482], [3.692, 6.738, 5.632], [1.453, 4.786, 4.102], [8.308, 6.434, 0.322], [5.43, 7.876, 4.301], [5.654, 9.881, 2.075], [9.836, 10.642, 10.111], [8.158, 1.273, 1.875], [8.04, 3.869, 2.735], [8.826, 7.543, 5.922], [8.85, 5.619, 7.923], [1.509, 9.258, 0.337], [5.383, 4.114, 4.049], [10.479, 9.079, 4.41], [7.228, 3.38, 6.455], [1.459, 3.377, 6.738], [5.998, 8.044, 7.24]]}}, "structure_relaxed_by_dft": {"cubic_cell_side_angstrom": 10.734, "positions_angstrom": {"Al": [[2.478, 6.699, 6.93], [5.715, 4.087, 5.842], [2.774, 9.94, 7.539], [9.031, 8.099, 4.262], [5.508, 6.785, 6.076], [1.931, 0.111, 0.922], [4.659, 0.585, 1.838], [8.559, 5.749, 6.174], [8.832, 2.943, 1.483], [0.716, 4.667, 5.756], [8.462, 0.227, 8.996], [7.863, 1.788, 6.725], [7.076, 1.638, 0.472], [2.027, 1.533, 6.594], [6.042, 9.431, 3.7], [5.033, 0.959, 6.072], [4.505, 5.409, 8.786], [2.459, 3.658, 8.488], [6.567, 6.582, 0.041], [1.87, 5.533, 2.519], [1.267, 3.28, 0.618], [10.626, 9.074, 10.418], [9.514, 6.894, 1.457], [3.651, 7.705, 4.154], [5.184, 8.422, 8.758], [2.524, 0.224, 3.931]], "Ca": [[4.442, 1.209, 9.472], [0.351, 1.549, 9.009], [4.757, 4.228, 0.835], [0.216, 5.79, 8.78], [10.719, 8.782, 6.866], [6.948, 2.196, 3.823], [3.958, 8.202, 0.712], [7.79, 9.653, 1.14], [7.358, 9.7, 6.13], [10.205, 0.561, 3.971], [7.617, 3.977, 8.712], [9.956, 4.721, 3.315], [6.71, 5.757, 3.201], [8.218, 7.646, 8.578], [1.038, 8.542, 2.652], [3.276, 3.212, 4.121]], "O": [[3.435, 0.252, 6.245], [2.689, 1.901, 8.249], [3.794, 1.215, 3.195], [8.481, 1.114, 5.253], [5.178, 5.267, 7.116], [3.99, 3.793, 9.504], [6.466, 8.248, 10.06], [9.722, 4.634, 5.449], [7.051, 0.347, 10.079], [6.38, 0.846, 7.217], [6.096, 5.286, 9.708], [1.324, 0.066, 2.575], [1.043, 3.832, 9.66], [7.773, 9.194, 3.707], [0.841, 6.231, 6.53], [5.463, 1.961, 1.05], [3.648, 10.653, 0.622], [8.825, 1.792, 8.207], [5.498, 6.42, 1.402], [7.947, 3.052, 10.717], [8.638, 9.703, 7.83], [2.894, 6.942, 2.737], [2.51, 4.179, 1.579], [1.161, 0.079, 7.405], [5.794, 0.08, 4.732], [4.152, 9.845, 8.657], [2.722, 5.418, 8.11], [2.92, 9.254, 4.003], [8.905, 6.749, 3.13], [4.583, 2.645, 5.942], [10.419, 7.892, 9.168], [1.567, 1.619, 0.207], [9.794, 8.595, 1.209], [0.391, 6.187, 1.78], [10.517, 3.271, 1.58], [1.567, 1.403, 4.863], [2.221, 8.35, 7.287], [4.198, 7.104, 9.385], [6.897, 5.802, 5.467], [3.682, 6.737, 5.63], [1.456, 4.771, 4.1], [8.297, 6.41, 0.334], [5.428, 7.871, 4.306], [5.659, 9.878, 2.069], [9.823, 10.623, 10.1], [8.148, 1.27, 1.878], [8.028, 3.863, 2.727], [8.813, 7.537, 5.925], [8.826, 5.602, 7.908], [1.512, 9.232, 0.336], [5.38, 4.117, 4.031], [10.471, 9.076, 4.413], [7.22, 3.373, 6.432], [1.445, 3.368, 6.746], [5.992, 8.043, 7.228]]}}, "run_times": ["melt and quench on the learned potential PET-MAD-S 1.6 (with VASP's single points, to correct its pressure), 6 runs (97 atoms): 6,050 to 8,283 s each on 4 vCPUs (AMD EPYC).", "r²SCAN+rVV10 relaxation in VASP, 6 runs (97 atoms): 185 to 441 s each on 16 vCPUs (AMD EPYC, Intel Xeon).", "r²SCAN response to a field in VASP, 4 runs (97 atoms): 1,185 to 2,096 s each on 16 vCPUs (AMD EPYC).", "r²SCAN+rVV10 force constants in VASP, 4 runs (97 atoms): 471 to 804 s each on 16 vCPUs (AMD EPYC, Intel Xeon).", "r²SCAN+rVV10 elastic constants in VASP, 6 runs (97 atoms): 607 to 1,052 s each on 16 vCPUs (AMD EPYC, Intel Xeon).", "HSE06 levels in VASP, 4 runs (97 atoms): 107 to 875 s each on 16 vCPUs (AMD EPYC, Intel Xeon).", "r²SCAN optical spectrum in VASP, 4 runs (97 atoms): 523 to 925 s each on 16 vCPUs (AMD EPYC)."]}